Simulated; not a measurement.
{"formula": "CsBeGaI4", "space_group": "P2_1/m", "property": "Bader charges", "method": {"name": "r²SCAN+rVV10, with Bader's analysis of the density", "program": "our DFT code", "known_error": "In our tests on over 100 crystals, our DFT code's and VASP's mean charges of an element differed by 0.01 e in the median, and by about 0.3 e at most, in perchlorates, where our DFT code's match a calculation with all the electrons."}, "notes": ["Sites are numbered by element in the order of the structure's list, and are given only where an element's atoms differ by 0.05 e or more.", "A Bader charge is not an oxidation state: in a salt it's usually smaller, and in an alloy it also counts how the atoms share the space.", "Our own script averages the atoms' charges, and gives any maximum of the density on a bond between two like atoms of a non-metal or metalloid to those atoms.", "The values leave out spin–orbit coupling.", "The remaining notes are on the crystal's structure and ground state.", "The gap of a halide in r²SCAN+rVV10 is typically 25 to 35% too narrow, by our tests.", "With spin–orbit coupling a gap in r²SCAN+rVV10 is usually too narrow, so it needn't be nearer the real one than the gap without."], "structure": {"cell": {"a": 6.832, "b": 7.853, "c": 10.771, "beta": 114.2}, "sites": [["Cs", "2e", 0.2004, 0.25, 0.4164], ["Be", "2e", 0.6695, 0.25, 0.8017], ["Ga", "2e", 0.3046, 0.25, 0.9804], ["I", "2e", 0.8651, 0.25, 0.6595], ["I", "2e", 0.9007, 0.25, 0.0416], ["I", "4f", 0.5495, 0.4958, 0.2457]], "relaxed_in": "r²SCAN+rVV10", "starting_structure": "a calculated one from the Alexandria database"}, "values": {"mean_charges_e": {"Cs": 0.83, "Be": 1.62, "Ga": 0.6, "I": -0.76}, "charges_of_unlike_sites_e": {"I1": -0.8, "I2": -0.73, "I3": -0.76}, "mean_basin_volumes_Å3": {"Cs": 40.3, "Be": 2.6, "Ga": 25.5, "I": 48.7}}, "ground_state": {"method": "r²SCAN+rVV10", "program": "our DFT code", "energy_above_hull_meV_per_atom": 52, "magnetic_order": "none"}, "run_times": {"this_property": ["Our DFT code, r²SCAN+rVV10 single point with Bader charges (14 atoms, 72 k-points): 25 s on 16 vCPUs (Intel Xeon)."]}}